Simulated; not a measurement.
{"material": "Ag(111) on RuB₂(110) (ruthenium diboride structure)", "family": "metal films on borides", "design": {"metal": "Ag(111)", "substrate": "RuB2(110)"}, "interface": "Ag(111) on RuB₂(110) (ruthenium diboride structure)", "metal_structure": "fcc", "model": "A clean film on a clean face, at 0 K. It is strained to a common cell with at least six of its atoms to a layer, and never to a smaller one or a multiple of that, even where the two lattices match, so it usually meets the face at many different sites. The work of adhesion is the work to part them, or twice the metal's surface energy if that is less. The contact angle follows from it by the Young–Dupré equation.", "method": "r²SCAN+rVV10 with PAW at 450 eV, in the DFT code. The learned potential PET-MAD searched for the face's reconstruction and the film's placing, and DFT relaxed the lowest that it found, with the ceramic's lower half held and the film's outer layers rigid. There is no dipole correction. Each material's crystal and surface energy, and an insulator's band edges, were calculated once beforehand, and aren't among this design's timed runs.", "check_against_measurements": {"summary": "The work of adhesion was compared with published wetting, mostly read at second hand (Samsonov 1973, Passerone 2006 and 2007, and others). Nearly all is of liquid drops, whose works were divided by 0.78, the median ratio of the liquids' measured tensions to the calculated surface energies. On 18 pairs, changes were 1.21 J/m² off, against 1.36 for predicting none. All 18 were calculated to wet fully, though 13 were measured at over 90°, perhaps on oxidised faces. Each value is then twice the metal's surface energy, whatever the substrate. With one disputed pair, Cu on TiB₂, the method is no better than predicting no change. The height is unchecked. Those pairs are all on TiB₂, ZrB₂ and HfB₂, so the other borides are unchecked, as are films of Sb, Bi and compounds.", "properties": {"work of adhesion": {"bar": "missed, with an error in a change of 1.21 J/m² where at most 0.45 was allowed, and 55% of signs right where 80% were needed", "least_change_taken_as_resolved": "1.3 J/m²"}}}, "work_of_adhesion_J_per_m2": 2.47, "work_to_part_J_per_m2": 2.47, "work_to_part_before_sides_relax_J_per_m2": 2.57, "work_to_part_by_PET_MAD_J_per_m2": 2.05, "contact_angle_degrees": 7, "metal_surface_energy_J_per_m2": 1.24, "ceramic_surface_energy_mean_of_both_faces_J_per_m2": 2.53, "first_layer_above_highest_ceramic_atom_angstrom": 2.05, "first_layer_to_nearest_ceramic_atom": {"Ag–B": {"least_angstrom": 2.26, "mean_angstrom": 2.49}, "Ag–Ru": {"least_angstrom": 2.77, "mean_angstrom": 2.93}}, "in_the_top_angstrom_of_a_cell_of_the_bare_face": "4 B and 2 Ru", "area_angstrom2": 109.9, "film_principal_strains": [0.0105, -0.0549], "angle_as_laid_between_film_shortest_in_plane_bond_and_face_shortest_repeat_degrees": 28.4, "k_mesh": [5, 2, 1], "crystals": ["RuB₂ is indexed in Pmmn, with a = 2.862 Å, b = 4.634 Å, c = 4.035 Å, as DFT relaxed it. It started from the Crystallography Open Database's entry 1510818, which PET-MAD relaxed first."], "structure_relaxed_by_PET_MAD": {"cell_angstrom": [[-5.447, 0.0, 0.0], [0.0, -20.174, 0.0], [0.0, 0.0, 28.386]], "elements": ["B", "B", "B", "B", "B", "B", "B", "B", "B", "B", "Ru", "Ru", "Ru", "Ru", "Ru", "Ru", "Ru", "Ru", "Ru", "Ru", "B", "B", "B", "B", "B", "B", "B", "B", "B", "B", "B", "B", "B", "B", "B", "B", "B", "B", "B", "B", "Ru", "Ru", "Ru", "Ru", "Ru", "Ru", "Ru", "Ru", "Ru", "Ru", "B", "B", "B", "B", "B", "B", "B", "B", "B", "B", "B", "B", "B", "B", "B", "B", "B", "B", "B", "B", "Ru", "Ru", "Ru", "Ru", "Ru", "Ru", "Ru", "Ru", "Ru", "Ru", "B", "B", "B", "B", "B", "B", "B", "B", "B", "B", "B", "B", "B", "B", "B", "B", "B", "B", "B", "B", "Ru", "Ru", "Ru", "Ru", "Ru", "Ru", "Ru", "Ru", "Ru", "Ru", "B", "B", "B", "B", "B", "B", "B", "B", "B", "B", "Ag", "Ag", "Ag", "Ag", "Ag", "Ag", "Ag", "Ag", "Ag", "Ag", "Ag", "Ag", "Ag", "Ag", "Ag", "Ag", "Ag", "Ag", "Ag", "Ag", "Ag", "Ag", "Ag", "Ag", "Ag", "Ag", "Ag", "Ag", "Ag", "Ag", "Ag", "Ag", "Ag", "Ag", "Ag", "Ag", "Ag", "Ag", "Ag", "Ag", "Ag", "Ag", "Ag", "Ag", "Ag", "Ag", "Ag", "Ag", "Ag", "Ag", "Ag", "Ag", "Ag", "Ag", "Ag", "Ag", "Ag", "Ag", "Ag", "Ag", "Ag", "Ag", "Ag", "Ag"], "positions_angstrom": [[-1.672, -14.698, 5.5], [-1.672, -10.663, 5.5], [-1.672, -6.628, 5.5], [-1.672, -2.593, 5.5], [-1.672, -18.732, 5.5], [-4.396, -13.545, 5.5], [-4.396, -9.51, 5.5], [-4.396, -5.475, 5.5], [-4.396, -1.441, 5.5], [-4.396, -17.58, 5.5], [-2.494, -12.718, 5.904], [-2.494, -8.683, 5.904], [-2.494, -4.648, 5.904], [-2.494, -0.614, 5.904], [-2.494, -16.753, 5.904], [-5.218, -15.525, 5.906], [-5.218, -11.49, 5.906], [-5.218, -7.455, 5.906], [-5.218, -3.42, 5.906], [-5.218, -19.56, 5.906], [-0.543, -13.545, 6.182], [-0.543, -9.51, 6.182], [-0.543, -5.476, 6.182], [-0.543, -1.441, 6.182], [-0.543, -17.58, 6.182], [-3.267, -14.697, 6.18], [-3.267, -10.662, 6.18], [-3.267, -6.627, 6.18], [-3.267, -2.593, 6.18], [-3.267, -18.732, 6.18], [-0.165, -14.674, 7.791], [-0.165, -10.639, 7.791], [-0.165, -6.604, 7.791], [-0.165, -2.57, 7.791], [-0.165, -18.709, 7.791], [-2.888, -13.57, 7.791], [-2.888, -9.535, 7.791], [-2.888, -5.5, 7.791], [-2.888, -1.465, 7.791], [-2.888, -17.604, 7.791], [-0.932, -12.714, 8.297], [-0.932, -8.679, 8.297], [-0.932, -4.644, 8.297], [-0.932, -0.609, 8.297], [-0.932, -16.748, 8.297], [-3.655, -15.53, 8.296], [-3.655, -11.495, 8.296], [-3.655, -7.46, 8.296], [-3.655, -3.425, 8.296], [-3.655, -19.565, 8.296], [-4.43, -13.567, 8.753], [-4.43, -9.532, 8.753], [-4.43, -5.498, 8.753], [-4.43, -1.463, 8.753], [-4.43, -17.602, 8.753], [-1.707, -14.676, 8.753], [-1.707, -10.642, 8.753], [-1.707, -6.607, 8.753], [-1.707, -2.572, 8.753], [-1.707, -18.711, 8.753], [-4.093, -14.675, 10.232], [-4.101, -10.639, 10.228], [-4.107, -6.604, 10.233], [-4.109, -2.573, 10.229], [-4.102, -18.713, 10.229], [-1.37, -13.567, 10.232], [-1.379, -9.53, 10.226], [-1.384, -5.497, 10.232], [-1.383, -1.466, 10.23], [-1.373, -17.604, 10.228], [-4.864, -12.717, 10.701], [-4.881, -8.682, 10.693], [-4.883, -4.649, 10.702], [-4.882, -0.616, 10.696], [-4.876, -16.757, 10.696], [-2.144, -15.525, 10.701], [-2.158, -11.489, 10.691], [-2.158, -7.454, 10.7], [-2.168, -3.422, 10.696], [-2.154, -19.563, 10.696], [-2.915, -13.567, 11.196], [-2.927, -9.532, 11.187], [-2.932, -5.495, 11.198], [-2.935, -1.467, 11.191], [-2.92, -17.609, 11.186], [-0.19, -14.674, 11.194], [-0.204, -10.636, 11.186], [-0.21, -6.607, 11.198], [-0.211, -2.574, 11.193], [-0.202, -18.714, 11.196], [-2.555, -14.682, 12.749], [-2.557, -10.644, 12.736], [-2.579, -6.609, 12.741], [-2.607, -2.584, 12.742], [-2.566, -18.713, 12.742], [-5.276, -13.566, 12.742], [-5.303, -9.528, 12.74], [-5.325, -5.488, 12.737], [-5.292, -1.466, 12.735], [-5.285, -17.599, 12.741], [-3.328, -12.71, 13.147], [-3.356, -8.675, 13.112], [-3.376, -4.651, 13.159], [-3.363, -0.593, 13.123], [-3.333, -16.741, 13.097], [-0.604, -15.532, 13.133], [-0.618, -11.511, 13.094], [-0.646, -7.468, 13.15], [-0.661, -3.422, 13.13], [-0.627, -19.576, 13.134], [-1.417, -13.542, 13.537], [-1.441, -9.525, 13.576], [-1.457, -5.469, 13.564], [-1.459, -1.43, 13.456], [-1.42, -17.567, 13.548], [-4.134, -14.712, 13.545], [-4.155, -10.673, 13.503], [-4.185, -6.641, 13.477], [-4.18, -2.594, 13.6], [-4.16, -18.722, 13.549], [-5.223, -13.929, 15.563], [-3.86, -31.57, 15.686], [-5.074, -18.984, 15.731], [-3.902, -16.422, 15.778], [-7.936, -13.908, 15.678], [-6.574, -31.575, 15.795], [-4.91, -23.977, 15.657], [-3.664, -21.496, 15.79], [-7.819, -18.986, 15.509], [-6.63, -16.48, 15.713], [-5.026, -29.029, 15.584], [-3.646, -26.529, 15.688], [-7.636, -24.034, 15.66], [-6.399, -21.49, 15.672], [-7.736, -29.038, 15.71], [-6.363, -26.511, 15.742], [-6.507, -14.848, 18.063], [-5.136, -32.522, 18.107], [-6.474, -19.899, 18.071], [-5.167, -17.374, 18.139], [-3.783, -14.84, 18.106], [-7.864, -32.503, 18.131], [-6.387, -24.938, 18.11], [-5.07, -22.416, 18.111], [-3.739, -19.886, 18.121], [-7.884, -17.394, 18.091], [-6.433, -29.966, 18.117], [-5.049, -27.474, 18.094], [-3.672, -24.937, 18.083], [-7.785, -22.436, 18.117], [-3.716, -29.983, 18.071], [-7.78, -27.453, 18.12], [-7.819, -15.769, 20.533], [-6.457, -13.247, 20.533], [-7.819, -20.812, 20.533], [-6.457, -18.291, 20.533], [-5.095, -15.769, 20.533], [-3.734, -13.247, 20.533], [-7.819, -25.856, 20.533], [-6.457, -23.334, 20.533], [-5.095, -20.812, 20.533], [-3.734, -18.291, 20.533], [-7.819, -30.899, 20.533], [-6.457, -28.378, 20.533], [-5.095, -25.856, 20.533], [-3.734, -23.334, 20.533], [-5.095, -30.899, 20.533], [-3.734, -28.378, 20.533], [-5.095, -14.088, 22.886], [-3.734, -31.74, 22.886], [-5.095, -19.131, 22.886], [-3.734, -16.609, 22.886], [-7.819, -14.088, 22.886], [-6.457, -31.74, 22.886], [-5.095, -24.175, 22.886], [-3.734, -21.653, 22.886], [-7.819, -19.131, 22.886], [-6.457, -16.609, 22.886], [-5.095, -29.218, 22.886], [-3.734, -26.696, 22.886], [-7.819, -24.175, 22.886], [-6.457, -21.653, 22.886], [-7.819, -29.218, 22.886], [-6.457, -26.696, 22.886]]}, "structure_relaxed_by_DFT": {"cell_angstrom": [[-5.447, 0.0, 0.0], [0.0, -20.174, 0.0], [0.0, 0.0, 28.386]], "elements": ["B", "B", "B", "B", "B", "B", "B", "B", "B", "B", "Ru", "Ru", "Ru", "Ru", "Ru", "Ru", "Ru", "Ru", "Ru", "Ru", "B", "B", "B", "B", "B", "B", "B", "B", "B", "B", "B", "B", "B", "B", "B", "B", "B", "B", "B", "B", "Ru", "Ru", "Ru", "Ru", "Ru", "Ru", "Ru", "Ru", "Ru", "Ru", "B", "B", "B", "B", "B", "B", "B", "B", "B", "B", "B", "B", "B", "B", "B", "B", "B", "B", "B", "B", "Ru", "Ru", "Ru", "Ru", "Ru", "Ru", "Ru", "Ru", "Ru", "Ru", "B", "B", "B", "B", "B", "B", "B", "B", "B", "B", "B", "B", "B", "B", "B", "B", "B", "B", "B", "B", "Ru", "Ru", "Ru", "Ru", "Ru", "Ru", "Ru", "Ru", "Ru", "Ru", "B", "B", "B", "B", "B", "B", "B", "B", "B", "B", "Ag", "Ag", "Ag", "Ag", "Ag", "Ag", "Ag", "Ag", "Ag", "Ag", "Ag", "Ag", "Ag", "Ag", "Ag", "Ag", "Ag", "Ag", "Ag", "Ag", "Ag", "Ag", "Ag", "Ag", "Ag", "Ag", "Ag", "Ag", "Ag", "Ag", "Ag", "Ag", "Ag", "Ag", "Ag", "Ag", "Ag", "Ag", "Ag", "Ag", "Ag", "Ag", "Ag", "Ag", "Ag", "Ag", "Ag", "Ag", "Ag", "Ag", "Ag", "Ag", "Ag", "Ag", "Ag", "Ag", "Ag", "Ag", "Ag", "Ag", "Ag", "Ag", "Ag", "Ag"], "positions_angstrom": [[-1.672, -14.698, 5.5], [-1.672, -10.663, 5.5], [-1.672, -6.628, 5.5], [-1.672, -2.593, 5.5], [-1.672, -18.732, 5.5], [-4.396, -13.545, 5.5], [-4.396, -9.51, 5.5], [-4.396, -5.475, 5.5], [-4.396, -1.441, 5.5], [-4.396, -17.58, 5.5], [-2.494, -12.718, 5.904], [-2.494, -8.683, 5.904], [-2.494, -4.648, 5.904], [-2.494, -0.614, 5.904], [-2.494, -16.753, 5.904], [-5.218, -15.525, 5.906], [-5.218, -11.49, 5.906], [-5.218, -7.455, 5.906], [-5.218, -3.42, 5.906], [-5.218, -19.56, 5.906], [-0.543, -13.545, 6.182], [-0.543, -9.51, 6.182], [-0.543, -5.476, 6.182], [-0.543, -1.441, 6.182], [-0.543, -17.58, 6.182], [-3.267, -14.697, 6.18], [-3.267, -10.662, 6.18], [-3.267, -6.627, 6.18], [-3.267, -2.593, 6.18], [-3.267, -18.732, 6.18], [-0.165, -14.674, 7.791], [-0.165, -10.639, 7.791], [-0.165, -6.604, 7.791], [-0.165, -2.57, 7.791], [-0.165, -18.709, 7.791], [-2.888, -13.57, 7.791], [-2.888, -9.535, 7.791], [-2.888, -5.5, 7.791], [-2.888, -1.465, 7.791], [-2.888, -17.604, 7.791], [-0.932, -12.714, 8.297], [-0.932, -8.679, 8.297], [-0.932, -4.644, 8.297], [-0.932, -0.609, 8.297], [-0.932, -16.748, 8.297], [-3.655, -15.53, 8.296], [-3.655, -11.495, 8.296], [-3.655, -7.46, 8.296], [-3.655, -3.425, 8.296], [-3.655, -19.565, 8.296], [-4.43, -13.567, 8.753], [-4.43, -9.532, 8.753], [-4.43, -5.498, 8.753], [-4.43, -1.463, 8.753], [-4.43, -17.602, 8.753], [-1.707, -14.676, 8.753], [-1.707, -10.642, 8.753], [-1.707, -6.607, 8.753], [-1.707, -2.572, 8.753], [-1.707, -18.711, 8.753], [-4.084, -14.669, 10.23], [-4.092, -10.634, 10.227], [-4.1, -6.6, 10.233], [-4.099, -2.567, 10.228], [-4.092, -18.705, 10.229], [-1.363, -13.575, 10.231], [-1.372, -9.539, 10.227], [-1.377, -5.504, 10.232], [-1.374, -1.472, 10.23], [-1.363, -17.611, 10.228], [-4.861, -12.711, 10.704], [-4.878, -8.677, 10.697], [-4.881, -4.644, 10.711], [-4.875, -0.611, 10.702], [-4.87, -16.748, 10.704], [-2.139, -15.533, 10.707], [-2.15, -11.495, 10.698], [-2.152, -7.46, 10.709], [-2.16, -3.427, 10.705], [-2.146, -19.569, 10.697], [-2.903, -13.572, 11.197], [-2.915, -9.537, 11.189], [-2.922, -5.502, 11.197], [-2.92, -1.466, 11.192], [-2.907, -17.612, 11.186], [-0.178, -14.67, 11.191], [-0.19, -10.636, 11.185], [-0.199, -6.607, 11.198], [-0.196, -2.568, 11.19], [-0.187, -18.71, 11.195], [-2.534, -14.681, 12.745], [-2.535, -10.648, 12.744], [-2.558, -6.608, 12.746], [-2.582, -2.585, 12.741], [-2.544, -18.712, 12.74], [-5.253, -13.57, 12.742], [-5.285, -9.527, 12.743], [-5.308, -5.49, 12.741], [-5.265, -1.464, 12.745], [-5.26, -17.596, 12.745], [-3.301, -12.713, 13.111], [-3.331, -8.68, 13.082], [-3.354, -4.65, 13.112], [-3.324, -0.595, 13.092], [-3.293, -16.742, 13.076], [-0.569, -15.53, 13.098], [-0.58, -11.512, 13.069], [-0.617, -7.469, 13.114], [-0.623, -3.422, 13.092], [-0.596, -19.569, 13.098], [-1.378, -13.563, 13.583], [-1.402, -9.543, 13.602], [-1.42, -5.483, 13.61], [-1.414, -1.452, 13.49], [-1.378, -17.595, 13.58], [-4.091, -14.69, 13.604], [-4.117, -10.648, 13.53], [-4.147, -6.624, 13.518], [-4.135, -2.577, 13.628], [-4.119, -18.709, 13.579], [-5.26, -13.931, 15.593], [-3.897, -31.578, 15.685], [-5.097, -18.986, 15.739], [-3.974, -16.414, 15.742], [-7.975, -13.897, 15.685], [-6.6, -31.568, 15.774], [-4.891, -23.981, 15.645], [-3.674, -21.504, 15.774], [-7.833, -19.001, 15.539], [-6.707, -16.468, 15.682], [-4.991, -29.014, 15.573], [-3.618, -26.519, 15.715], [-7.612, -24.046, 15.619], [-6.414, -21.488, 15.7], [-7.71, -29.026, 15.705], [-6.333, -26.524, 15.747], [-6.52, -14.858, 18.052], [-5.135, -32.527, 18.09], [-6.493, -19.901, 18.077], [-5.185, -17.375, 18.109], [-3.792, -14.849, 18.089], [-7.861, -32.504, 18.107], [-6.396, -24.939, 18.082], [-5.081, -22.417, 18.091], [-3.758, -19.889, 18.099], [-7.905, -17.394, 18.057], [-6.42, -29.971, 18.089], [-5.039, -27.475, 18.086], [-3.68, -24.936, 18.073], [-7.801, -22.442, 18.094], [-3.702, -29.987, 18.045], [-7.771, -27.458, 18.113], [-7.822, -15.767, 20.486], [-6.46, -13.246, 20.486], [-7.822, -20.811, 20.486], [-6.46, -18.289, 20.486], [-5.098, -15.767, 20.486], [-3.737, -13.246, 20.486], [-7.822, -25.854, 20.486], [-6.46, -23.333, 20.486], [-5.098, -20.811, 20.486], [-3.737, -18.289, 20.486], [-7.822, -30.898, 20.486], [-6.46, -28.376, 20.486], [-5.098, -25.854, 20.486], [-3.737, -23.333, 20.486], [-5.098, -30.898, 20.486], [-3.737, -28.376, 20.486], [-5.098, -14.086, 22.839], [-3.737, -31.738, 22.839], [-5.098, -19.13, 22.839], [-3.737, -16.608, 22.839], [-7.822, -14.086, 22.839], [-6.46, -31.738, 22.839], [-5.098, -24.173, 22.839], [-3.737, -21.652, 22.839], [-7.822, -19.13, 22.839], [-6.46, -16.608, 22.839], [-5.098, -29.217, 22.839], [-3.737, -26.695, 22.839], [-7.822, -24.173, 22.839], [-6.46, -21.652, 22.839], [-7.822, -29.217, 22.839], [-6.46, -26.695, 22.839]]}, "run_times": ["search of a film's placings with PET-MAD (184 atoms): 90 s on 16 vCPUs (AMD EPYC).", "r²SCAN+rVV10 relaxation of a slab, 5 runs (64 to 184 atoms): 74 to 971 s each on 16 vCPUs (AMD EPYC, Intel Xeon)."]}